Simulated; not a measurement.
{"step": "cyclo[CH(CH(CH3)2)CH2CH2CH(CH3)CH2CH2]* → cyclo[C(CH(CH3)2)CH2CH2CH(CH3)CH2CH2]* + H*", "face": "Ru(0001)", "about": "Part of a network of reactions for the thermal atomic layer deposition of Ru on itself. The slab was cut from the crystal at rev-vdW-DF2's lattice (a = 2.711, c = 4.276 Å), and is 6.4 Å thick, with its lowest 50% of atoms held. In rev-vdW-DF2's tests of this slab with Cl, CO and an adatom, a finer k-mesh than the energies' moved an energy of adsorption by up to 0.01 eV (0.5%), a wider cell (where the site was the same) by 0.01 eV (0.6%), and more held layers by 0.07 eV (3.3%), where the percentages are of those energies' mean size.", "method": "Plane-wave PAW DFT in our DFT code. rev-vdW-DF2 made the structures and vibrations, from starts that learned potentials proposed, and r²SCAN+rVV10, optB88-vdW and RPBE are single points on those structures. optB88-vdW is close kin to rev-vdW-DF2, so their agreement shows little, and RPBE has no dispersion, so it binds large fragments too weakly. A star marks what is adsorbed. Each fragment is alone in its cell on a clean face, where a film that grows is crowded and rough. Energies are electronic, with no zero-point energy unless they say so. The slab is Ru100, with its lowest 50 atoms held, in a cell of 1.59 nm² by 25 Å, with a dipole correction. Its k-mesh is 2×2 shifted for structures and 3×3 shifted for energies, which are extrapolated from a Gaussian smearing of 0.2 eV. Each energy had a search for lower electronic states. rev-vdW-DF2's also tested for a magnet, and the other methods have spin only where it found one. Wavenumbers are with the slab held still, so by the reduced mass the stretch of a bond to one of its atoms is too low, by up to about half where that atom is much the lighter. Reactants and products are each at their lowest found, and apart, from runs that aren't among those timed here. Free molecules and solids were relaxed in rev-vdW-DF2 too, in cells and meshes of their own, and each method has one cutoff for them and the slab. Atoms count as bonded within 1.22 times the sum of their covalent radii plus 0.1 Å, and hollows of different stacking aren't told apart.", "search": "The learned potential PET-MAD began 18 scans and 40 guesses with the bonds half made, and refined the lowest, which it also tried at 24 other places. Another learned potential climbed from 32 copies of the lowest tops. DFT tried 4 of the lowest paths, and a lower one may exist. Moves between sites and conformers are taken to be faster than the step. One calculator jumped between all these structures, which is the likely cause of any warning on its trajectory's energy.", "known_errors": ["Against 15 barriers of small molecules on Ru, Rh, Ir and NiAl, derived from measurements (three are those of functionals that match molecular beams, one of them RPBE), the mean absolute error was 0.41 eV (46% of the mean size) in rev-vdW-DF2, 0.50 (55%) in r²SCAN+rVV10, 0.35 (39%) in optB88-vdW and 0.16 (18%) in RPBE. On average rev-vdW-DF2 put the 7 from the gas 0.56 eV (77%) too low, the 5 splittings on the surface 0.29 eV (31%) too low and the 3 recombinations 0.28 eV (22%) too high. In rev-vdW-DF2, 29 differences between them of over 0.2 eV (0.87 on average) were 58% off, and 86% had the right sign. So rev-vdW-DF2 missed our pass mark (0.2 eV and 25%, with differences under 50% off and 85% right in sign). RPBE met it. Trends between faces are barely tested. No measured case had a halogen, a precursor or a large ligand, or was on Mo or a silicide.", "A random 162 steps were searched again on PET-MAD alone, about three times as hard and from another seed. In rev-vdW-DF2 its top was over 0.1 eV lower (about 14% of a typical barrier) in 24, and that much higher in 11. Only 10 of the lower ones were converged saddles that lead to the products, and those were at most 0.5 eV lower.", "As a test of the program alone, VASP made r²SCAN+rVV10 single points on the same structures for 1099 steps of smaller fragments without spin. Its barriers differed from our DFT code's by a mean 0.004 eV (0.6% of their mean size), and by at most 0.03."], "outcome": "The top is a saddle that was converged on DFT's forces, with a negative curvature along its mode. DFT relaxations from its two sides gave the structures before and after it. Those could stop at 0.05 eV/Å, so either may be a shelf and no true minimum.", "top_above_the_reactants_eV": {"rev-vdW-DF2": 0.96, "r²SCAN+rVV10": 0.93, "optB88-vdW": 1.1, "RPBE": 1.45, "range": "0.52 eV, 47% of their mean size (0.17 eV without RPBE)"}, "top_above_the_free_molecule_eV": {"rev-vdW-DF2": -0.14, "r²SCAN+rVV10": -0.48, "optB88-vdW": -0.13, "RPBE": 2.05, "range": "2.53 eV, 361% of their mean size (0.35 eV without RPBE)", "signs": "differ, but only by RPBE's"}, "reaction_energy_eV": {"rev-vdW-DF2": 0.18, "r²SCAN+rVV10": 0.04, "optB88-vdW": 0.36, "RPBE": 0.87, "range": "0.83 eV, 229% of their mean size (0.32 eV without RPBE)", "signs": "agree"}, "rates": {"about": "By transition-state theory, at kT/h over the highest in free energy of the top and the two sides, with no tunnelling, diffusion or count of equivalent paths. Where two fragments meet, a constant is per site, and is to be multiplied by both coverages. The adsorbate's atoms vibrate harmonically on a rigid slab, with imaginary modes and those under 50 cm⁻¹ raised to that, which understates the entropy of what is loosely bound.", "°C": [200, 300, 400], "forward": {"rev-vdW-DF2_zero_point_change_to_the_top_eV": -0.18, "rev-vdW-DF2_prefactor_over_the_top_at_300_°C_per_s": "2.6e+12", "log10_rate_constant_per_s": {"rev-vdW-DF2": [4.0, 5.5, 6.6], "r²SCAN+rVV10": [4.3, 5.8, 6.9], "optB88-vdW": [2.5, 4.3, 5.6], "RPBE": [-1.3, 1.2, 2.9], "range": [5.6, 4.6, 4.0], "range_without_RPBE": [1.8, 1.5, 1.3]}}, "backward": {"rev-vdW-DF2_zero_point_change_to_the_top_eV": 0.01, "rev-vdW-DF2_prefactor_over_the_top_at_300_°C_per_s": "6.5e+13", "log10_rate_constant_per_s": {"rev-vdW-DF2": [5.2, 6.8, 7.9], "r²SCAN+rVV10": [4.1, 5.9, 7.1], "optB88-vdW": [5.7, 7.2, 8.2], "RPBE": [7.4, 8.6, 9.4], "range": [3.3, 2.7, 2.3], "range_without_RPBE": [1.6, 1.3, 1.1]}}, "from_the_gas": {"about": "Of an ideal gas that is trapped at every collision, and then either leaves or takes this step, on 15 sites a nm².", "collisions_per_site_and_s_at_10_Pa": [6800.0, 6200.0, 5700.0], "log10_chance_per_collision": {"rev-vdW-DF2": [-1.0, -1.6, -1.9], "r²SCAN+rVV10": [0.0, 0.0, -0.1], "optB88-vdW": [-1.2, -1.7, -2.0], "RPBE": [-24.3, -20.8, -18.3], "range": [24.3, 20.8, 18.2], "range_without_RPBE": [1.2, 1.7, 1.9]}}}, "in_rev-vdW-DF2": {"apart": {"cyclo[CH(CH(CH3)2)CH2CH2CH(CH3)CH2CH2]*": "no bond to the slab", "cyclo[C(CH(CH3)2)CH2CH2CH(CH3)CH2CH2]*": "C to 1 Ru; H to 1 Ru (×3)", "H*": "H to 3 Ru"}, "along_the_path": {"before": {"eV_against_the_top_on_the_structures_mesh": -0.96, "parting_C13–H14_Å": 1.14, "bonded": "no bond to the slab"}, "top": {"eV_against_the_top_on_the_structures_mesh": 0.0, "parting_C13–H14_Å": 1.65, "bonded": "H to 1 Ru (×2); C to 1 Ru"}, "after": {"eV_against_the_top_on_the_structures_mesh": -0.48, "parting_C13–H14_Å": 2.47, "bonded": "H to 1 Ru (×2); C to 1 Ru; H to 3 Ru"}}, "at_the_top": {"bonds_to_the_slab_Å": {"H8–Ru(s)": [1.91], "C13–Ru(s)": [2.51], "H14–Ru(s)": [1.66]}, "own_bonds_Å": {"C1–C5": 1.52, "C5–C7": 1.53, "C7–C10": 1.52, "C10–C13": 1.53, "C13–C15": 1.55, "C15–C17": 1.54, "C15–C21": 1.52, "C13–C25": 1.54, "C5–C28": 1.53, "C25–C28": 1.52}, "bader_charge_e": -0.07, "bader_charges_e": {"C1": 0.01, "C5": 0.07, "C7": 0.03, "C10": 0.04, "C13": -0.1, "C15": 0.06, "C17": 0.02, "C21": 0.0, "C25": 0.04, "C28": 0.03}, "work_function_eV": {"clean": 5.29, "with_it": 4.25}, "d_band_centre_of_the_bonded_atoms_when_clean_eV": -1.46, "largest_move_of_a_slab_atom_Å": 0.11, "wavenumbers_cm-1": "928i 43 48 63 92 104 119 128 139 204 229 232 275 288 303 321 335 357 421 430 439 460 464 514 588 706 733 772 830 870 882 898 915 923 936 956 983 1023 1031 1047 1071 1080 1088 1105 1121 1152 1189 1211 1223 1227 1244 1262 1270 1278 1289 1312 1315 1335 1340 1358 1360 1382 1384 1386 1416 1424 1431 1435 1444 1456 1855 2497 2545 2690 2709 2712 2858 2868 2871 2878 2939 2945 2953 2960 2971 2983 3004 3009 3010 3028", "structure_Å": "C1 0.00 0.00 3.71; H2 0.29 -0.32 2.69; H3 -0.94 -0.52 3.97; H4 0.79 -0.35 4.39; C5 -0.16 1.52 3.77; H6 -0.43 1.80 4.81; C7 -1.29 2.01 2.86; H8 -0.96 1.61 1.85; H9 -2.25 1.52 3.09; C10 -1.44 3.52 2.88; H11 -2.29 3.85 2.24; H12 -1.76 3.77 3.91; C13 -0.17 4.33 2.60; H14 0.95 4.47 1.40; C15 -0.41 5.84 2.87; H16 -1.01 6.25 2.00; C17 -1.29 6.15 4.09; H18 -1.32 7.24 4.24; H19 -2.33 5.81 3.96; H20 -0.88 5.71 5.01; C21 0.87 6.66 2.97; H22 0.65 7.74 2.91; H23 1.62 6.43 2.17; H24 1.40 6.46 3.91; C25 0.98 3.77 3.47; H26 1.94 4.24 3.21; H27 0.77 4.05 4.52; C28 1.12 2.25 3.40; H29 1.97 1.92 4.03; H30 1.41 1.96 2.35; Ru(s) -1.37 1.73 -0.01; Ru(s) -0.02 4.09 0.11"}}, "notes": ["Whatever has over nine atoms other than H is in a wider cell than the rest. Each energy is taken against its own cell's clean slab.", "In RPBE the reactant lies above the free molecule at this structure, so that method's rates here mean little.", "No barrier was sought between the gas and its adsorbed state."], "run_times": ["a search for a fragment's poses with the learned potential PET-MAD (130 atoms): 441 s on 16 vCPUs (AMD EPYC).", "a search for a step's saddles with the learned potential PET-MAD (130 atoms): 950 s on 16 vCPUs (AMD EPYC).", "rev-vdW-DF2 search for a saddle and its ends in our DFT code, with the learned potential PET-MAD choosing the steps, 2 runs (130 atoms): 652 to 1,457 s each on 16 vCPUs (AMD EPYC).", "rev-vdW-DF2 relaxation of a slab in our DFT code (100 atoms): 82 s on 16 vCPUs (AMD EPYC).", "rev-vdW-DF2 single point on a slab in our DFT code, with a search for lower electronic states, 3 runs (100 to 130 atoms): 47 to 779 s each on 16 vCPUs (AMD EPYC).", "r²SCAN+rVV10 single point on a slab in our DFT code, with a search for lower electronic states, 2 runs (100 to 130 atoms): 266 to 322 s each on 16 vCPUs (AMD EPYC).", "optB88-vdW single point on a slab in our DFT code, with a search for lower electronic states, 2 runs (100 to 130 atoms): 78 to 119 s each on 16 vCPUs (AMD EPYC).", "RPBE single point on a slab in our DFT code, with a search for lower electronic states, 2 runs (100 to 130 atoms): 54 to 87 s each on 16 vCPUs (AMD EPYC).", "searches for saddles and their ends with a learned potential, and not DFT (130 atoms): 18 s on one shared H100.", "rev-vdW-DF2 force constants of an adsorbate by finite differences in our DFT code, 5 runs (130 atoms): 1,073 to 1,588 s each on 16 vCPUs (AMD EPYC)."]}